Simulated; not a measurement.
{"formula": "Mn4GeSiC2", "space_group": "P-6m2", "property": "orbital make-up of the electronic states", "method": {"name": "r²SCAN, with Löwdin's projections of the states", "program": "our DFT code", "known_error": "In our tests on 61 crystals, our DFT code and VASP agreed within 0.05 eV on a centre and 1 point on a share nine times in ten, but another choice of orbitals often changes a share by 10 to 60% of itself, and typically moves a centre by 0.1 eV, or by 0.3 for an early metal's d and 0.7 for a metal's p."}, "notes": ["Our DFT code projects the states on free atoms' orbitals, made orthogonal by Löwdin's method, and our own script averages over energy, so counts and shares are approximate.", "A shell's centre is the mean energy of the middle 80% of its filled states, over all its element's atoms, and its marks are the means around their 10% and 90% points. Its count includes its share of the bonds, so a formally empty shell has one too.", "Energies are from the Fermi level, and states are counted down to −12 eV, or −17 for Ge 4s, Ge 4p, Si 3p and C 2p. A shell may have gaps between its marks, so its centre is a mean and needn't be a level. Weight in a distant band can pull a mark far out, and the centre too.", "Densities of states are of both spins, and are converged to about 5%, except beside narrow peaks and in dips. Those at the Fermi level are averaged over about 0.1 eV, so beside a steep edge they take in its tail.", "The rest of the states lies in shells that aren't named, such as most elements' outer s, or in no orbital, as between the atoms. Most metals' empty p shells aren't projected on, so their neighbours' counts and shares take in part of that weight.", "The remaining notes are on the crystal's structure and ground state.", "r²SCAN can give a metal moments that are too large, or that the real one lacks, and can choose the wrong order."], "values": {"filled_shells": {"Mn 3d": {"electrons_per_atom": 5.7, "centre_eV": -2.97, "lower_mark_eV": -5.8, "upper_mark_eV": -0.9}, "Ge 4s": {"electrons_per_atom": 1.5, "centre_eV": -9.46, "lower_mark_eV": -12.4, "upper_mark_eV": -4.7}, "Ge 4p": {"electrons_per_atom": 2.9, "centre_eV": -4.46, "lower_mark_eV": null, "upper_mark_eV": -1.4}, "Si 3p": {"electrons_per_atom": 2.9, "centre_eV": -4.38, "lower_mark_eV": null, "upper_mark_eV": -1.4}, "C 2p": {"electrons_per_atom": 3.4, "centre_eV": -5.35, "lower_mark_eV": -7.1, "upper_mark_eV": -2.6}}, "states_at_the_fermi_level_per_eV_per_atom": 0.078, "mean_states_per_eV_per_atom_in_ranges_from_the_fermi_level": {"−1.5 to 0 eV": 0.56, "−0.3 to 0 eV": 0.1, "0 to 0.3 eV": 0.14, "0 to 1.5 eV": 0.64}, "shares_at_the_fermi_level_percent": {"Mn 3d": 71, "Ge 4p": 7, "C 2p": 7, "Si 3p": 6, "Ge 4s": 1, "the rest": 8}, "states_at_the_fermi_level_per_eV_per_atom_of_its_element": {"Mn 3d": 0.11, "Ge 4s": 0.004, "Ge 4p": 0.046, "Si 3p": 0.04, "C 2p": 0.021}}, "structure": {"cell": {"a": 2.922, "c": 11.799}, "sites": [["Mn", "2g", 0, 0, 0.3423], ["Mn", "2h", "1/3", "2/3", 0.165], ["Ge", "1a", 0, 0, 0], ["Si", "1d", "1/3", "2/3", 0.5], ["C", "2i", "2/3", "1/3", 0.2525]], "relaxed_in": "r²SCAN", "starting_structure": "a calculated one from the Open Quantum Materials Database"}, "ground_state": {"method": "r²SCAN", "program": "our DFT code", "energy_above_hull_meV_per_atom": 105, "magnetic_order": "antiferromagnetic"}, "notes_on_the_results": {"notes": ["Part of Ge 4p lies far down, among the s bands, which pull its lower mark down to −9.6 eV, so that isn't given as a value.", "Part of Si 3p lies far down, among the s bands, which pull its lower mark down to −9.0 eV, so that isn't given as a value.", "Within 1.5 eV of the Fermi level the density of states, per eV and atom and averaged over about 0.1 eV, is highest (1.42) at +0.95 eV. It stays above half of that from +0.68 to +1.28 eV. Within 1.5 eV of the Fermi level it is lowest (0.063) at −0.05 eV."]}, "run_times": {"this_property": ["Our DFT code, r²SCAN single point with density of states (8 atoms, 588 k-points, 4,056-point k-mesh for the density of states, spin-polarised): 45 s on 16 vCPUs (AMD EPYC)."]}}